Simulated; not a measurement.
{"formula": "Pb2BiAuTe2S3", "space_group": "Pmmn", "property": "electric field gradients and quadrupole couplings", "method": {"name": "r²SCAN+rVV10", "program": "dft", "known_error": "These runs use's own PAW data, which differ from the ground state's."}, "notes": ["Spin–orbit coupling is left out, which can move the gradients at and beside Pb, Bi, Au and Te. In our tests it moved some heavy elements' by next to nothing, and Bi's in Bi₂Se₃ by over half.", "We haven't compared a gradient at Pb with measurement, so the known error doesn't cover it."], "caution": "The crystal's structure or ground state is in some doubt; see the notes after the results.", "structure": {"origin_choice": 2, "cell": {"a": 4.087, "b": 12.363, "c": 9.434}, "sites": [["Pb", "4e", 0.25, 0.5783, 0.1841], ["Bi", "2a", 0.25, 0.25, 0.1401], ["Au", "2b", 0.25, 0.75, 0.5062], ["Te", "4e", 0.25, 0.1093, 0.4888], ["S", "2a", 0.25, 0.25, 0.8635], ["S", "4e", 0.25, 0.5919, 0.8871]], "relaxed_in": "r²SCAN+rVV10", "starting_structure": "a measured one from the Crystallography Open Database"}, "values": {"sites": {"Pb": {"Vzz_1e21_V_per_m2": -18.1, "asymmetry": 0.05}, "Bi": {"Vzz_1e21_V_per_m2": -31.5, "asymmetry": 0.0, "Vzz_axis": "along c (towards a neighbouring S)", "isotope": "209Bi", "quadrupole_coupling_size_MHz": 321, "highest_NQR_line_MHz": 53.5}, "Au": {"Vzz_1e21_V_per_m2": 29.5, "asymmetry": 0.37, "isotope": "197Au", "quadrupole_coupling_size_MHz": 390, "highest_NQR_line_MHz": 200}, "Te": {"Vzz_1e21_V_per_m2": -50.2, "asymmetry": 0.2}, "S1": {"Vzz_1e21_V_per_m2": 5.14, "asymmetry": 0.06, "isotope": "33S", "quadrupole_coupling_size_MHz": 8.62, "highest_NQR_line_MHz": 4.31}, "S2": {"Vzz_1e21_V_per_m2": -4.87, "asymmetry": 0.1, "isotope": "33S", "quadrupole_coupling_size_MHz": 8.18, "highest_NQR_line_MHz": 4.1}}}, "ground_state": {"method": "r²SCAN+rVV10", "program": "dft", "energy_above_hull_meV_per_atom": 0, "magnetic_order": "none"}, "notes_on_the_results": {"notes": ["The gradients are for atoms at rest. Vzz is the tensor's principal value of largest size. A coupling is the size of eQVzz/h, for the isotope's tabulated quadrupole moment Q (Stone, IAEA, INDC(NDS)-0833, 2021, and for Bi arXiv:2503.19488). A site's number counts its element's sites in the structure's order.", "By Löwdin's projections in the DFT code, Bi's p orbital along the axis of Vzz holds 0.80 electrons, and the two across it 0.71 each on average. These counts move charge from anions to cations, so they compare only between sites with like neighbours, and to about 0.03 electron. In our tests an imbalance of under 0.2 electron followed the gradient poorly.", "The gradient at Au is less sure than the known error says. Those of linear gold(I) were 11 to 38% too small, and those of square-planar gold(III) up to 1.9 mm/s off, most of all where the measured one is near zero.", "At Pb, Au, Te, S1 and S2, a coarser mesh of k-points may change the gradient by up to a quarter, or by 0.04 × 10²¹ V/m² where it is small.", "The remaining notes are on the crystal's structure and ground state.", "Learned potentials relaxed some other structures of this formula and put them higher, and DFT didn't calculate them, so one may still be lower."]}, "run_times": {"this_property": ["r²SCAN+rVV10 single point with electric field gradients (18 atoms, 400 k-points): 1.7 min on 4 vCPUs (Intel Xeon).", "r²SCAN+rVV10 single point with electric field gradients on a coarser k-mesh as a check (18 atoms, 192 k-points): 42 s on 4 vCPUs (Intel Xeon).", "r²SCAN+rVV10 single point (18 atoms, 192 k-points): 36 s on 16 vCPUs (AMD EPYC).", "Together these used 19 vCPU-minutes."]}}